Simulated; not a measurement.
{"formula": "Cu2CdGeTeSe3", "space_group": "Cm", "property": "point defect", "of": {"defect": "In on Cd's site"}, "method": {"name": "r²SCAN+rVV10 supercell at one k-point, searched from several starting structures in PBEsol, corrected for its size, and set against HSE06's band edges", "program": "VASP 6.6.1, with our DFT code for the band edges and the permittivity, and pydefect 0.10.1 for the correction"}, "notes": ["The remaining notes are on the crystal's structure and ground state.", "The ground state's two gaps alone don't show whether spin–orbit coupling has inverted the bands.", "r²SCAN+rVV10 puts Cu's and Ag's filled d levels too high, so such a compound's gap is typically 0.6 to 1.1 eV too narrow, and can close."], "caution": "Some of these results are doubtful; see the notes after them.", "structure": {"cell": {"a": 8.29, "b": 8.259, "c": 6.937, "beta": 125.91}, "sites": [["Cu", "4b", 0, 0.2365, 0], ["Cd", "2a", 0.4921, 0, 0.4749], ["Ge", "2a", 0.978, 0, 0.4824], ["Te", "2a", 0.3632, 0, 0.7678], ["Se", "2a", 0.8868, 0, 0.7536], ["Se", "4b", 0.3545, 0.2704, 0.2157]], "relaxed_in": "r²SCAN+rVV10", "starting_structure": "a calculated one from the Open Quantum Materials Database"}, "values": {"host_band_gap_eV": 0.8, "stable_charges": [1, 0], "further_charges_may_be_stable": true, "transition_levels": [{"charges": "+1/0", "above_valence_band_eV": 0.79, "below_conduction_band_eV": 0.01, "kind": "shallow donor"}], "formation_energy_with_fermi_level_at_valence_band_top_eV": {"+1": -0.08, "0": 0.71}, "formation_energy_with_fermi_level_in_mid_gap_eV": 0.32, "growth_for_these_energies": {"favours_the_defect": "most", "chemical_potentials_from_elements_at_0_K_eV": {"In": -1.07, "Cd": -0.95}, "in_equilibrium_with": ["the phases into which the crystal would decompose, in its place", "elemental Ge", "solid CdSe from the Materials Project", "solid GeTe from Alexandria", "solid Cu₅Ge₂Se₇ (structure by analogy)", "solid Cu₃GeTe₄ (structure by analogy)", "solid InGeSe₃ from OQMD"]}}, "ground_state": {"method": "r²SCAN+rVV10", "program": "our DFT code", "energy_above_hull_meV_per_atom": 17, "magnetic_order": "none"}, "notes_on_the_results": {"notes": ["Charges from +1 to −1 were calculated, in a supercell of 48 atoms whose images lie 10.8 Å apart. There, at one mean-value k-point, away from Γ, VASP relaxed ten defect structures with PBEsol, and then, with r²SCAN+rVV10, the best at each charge that the defect held. A relaxation stops, often at its first step in the second functional, once it is predicted to gain under 4 meV more in the first or 8 meV in the second, and that gain is counted. One that runs out of steps may have up to 50 meV left. The size correction (after Kumagai and Oba) uses a static permittivity of 12.7 to 13.5 by axis, from our DFT code's perturbation theory with r²SCAN. That functional gives this crystal a direct gap of only 0.16 eV, so the permittivity is a rough one, from a coarse k-mesh that avoids the points of high symmetry.", "Aligned by the mean electrostatic potential, HSE06's valence-band top lies 0.48 eV below r²SCAN+rVV10's, and its conduction-band bottom 0.17 eV above r²SCAN+rVV10's, whose gap is 0.15 eV with the supercell's settings. These values leave out spin–orbit coupling, which narrows the ground state's gap by 0.07 eV. Unless it is said below, a deep level stays put while those edges move, so its depth changes by that edge's shift.", "The level (+1/0) is shallow: no deeper state of its electron was found by a search that began in PBEsol, and a hydrogen-like model with a calculated band mass of 0.084 free-electron masses binds it by under 0.01 eV.", "At a charge of +1, it has 3 Se at 2.63 Å and 1 Te at 2.78 Å, where Cd had 3 Se at 2.66 Å and 1 Te at 2.80 Å.", "These energies put the crystal 17 meV per atom above its competing phases of other formulas, which is within the functional's error, so it is taken as level with them, which narrows the chemical potentials' range or fixes them.", "At a charge of −1 the extra electrons spread widely from each of the search's usual starting structures that settled in PBEsol, whose conduction band lies too low. So four distorted starting structures were relaxed again at a k-point where that band lies 0.23 eV higher. The lowest structure that kept those electrons localised wasn't the best at that charge back at the usual k-point. A DX centre isn't ruled out.", "With the Fermi level at the valence-band top, the formation energy is 2.46 eV at a charge of −1. By these runs that charge is never stable, and in a larger cell the defect may not keep it.", "With the Fermi level less than 0.08 eV above the valence-band top its energy is below zero, so it would form until it had pushed the Fermi level back.", "With so narrow a gap in r²SCAN the bands are far from parabolic, so the band mass is rough, and so is a shallow level's depth. Only the nearest neighbours are listed, so longer bonds may be left out."], "on_the_method": {"known_error": "Twenty donors' levels were 0.15 eV from measured ones on average, but the seven deeper than 0.1 eV were 0.4 off and the worst 1.4; formation energies were 0.5 eV off for Schottky and Frenkel pairs, nearly all in halides, and a like calculation of neutral oxygen vacancies was 0.8 eV off."}}, "run_times": {"this_property": ["Our DFT code, r²SCAN single point, 2 runs (8 atoms): 12 s (60 k-points) and 26 s (200 k-points) on 4 vCPUs (AMD EPYC).", "Our DFT code, r²SCAN single point with band energies (8 atoms, 128 k-points, bands at 172 k-points): 19 s on 16 vCPUs (AMD EPYC).", "Our DFT code, r²SCAN single point with band energies (8 atoms, 128 k-points, bands at 15 k-points): 20 s on 4 vCPUs (AMD EPYC).", "Our DFT code, HSE06 single point with band energies, 2 runs (8 atoms, 75 k-points): 2.6 min (bands at 5 k-points) and 2.8 min (bands at 3 k-points) on 16 vCPUs (AMD EPYC).", "Our DFT code, HSE06 single point (8 atoms, 75 k-points): 73 s on 16 vCPUs (AMD EPYC).", "Our DFT code, r²SCAN single point with band energies (8 atoms, 100 k-points, bands at 4 k-points): 16 s on 4 vCPUs (AMD EPYC).", "Our DFT code, r²SCAN DFPT permittivity and Born charges with their ground state (8 atoms, 45 k-points): 3.2 min on 16 vCPUs (AMD EPYC).", "Our DFT code, r²SCAN DFPT Γ-point phonons with their ground state (8 atoms, 45 k-points): 16 min on 16 vCPUs (AMD EPYC).", "pydefect, finite-size charge corrections, 11 runs: 2 s each on 4 vCPUs (AMD EPYC), summing to 22 s.", "Its runs, timed or not, include those on the perfect crystal, and any on an element, but not those behind its hull of competing phases."]}}